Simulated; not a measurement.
{"material": "amorphous SiO₂/largely crystalline HfO₂ with an oxide layer of 75% Y and 25% Gd", "family": "dipole layers between amorphous silica and largely crystalline hafnia", "design": {"dopant": "Y", "codopant": "Gd", "share": 25}, "added_cations_1e14_per_cm2": {"Gd": 1.81, "Y": 5.44}, "method": "Learned potentials made this structure. NEP89 quenched the two films, and PET-MAD relaxed them, and then, with every mass set to 25 u, melted the middle of the stack at 5000 K, held it at 3200 K for 4.5 ps, cooled it to 1400 K in 9 ps and then to 100 K, and relaxed it. r²SCAN in VASP at 420 eV (PAW, Γ point, dipole correction) then relaxed it for up to 12 steps, towards 0.12 eV/Å. Atoms tagged 0 stayed where the potentials put them, and those tagged 2 moved as one body. A threshold shift is the vacuum step of a blank, which is the same stack with a layer of HfO₂, less this stack's. The learned potential is poor for open 4f shells, so it melted Y in place of Gd, and only the DFT relaxation tells the two apart. There Gd is trivalent, with its 4f electrons held in the core, so their levels are left out of the gap. Our DFT code has no PAW file of Eu, Gd or Yb with 4f in the core, so VASP calculated these cells. The undoped ones are our DFT code's.", "check_against_measurements": "This method missed its check: for six elements, differences between mean shifts were 0.32 V off, where 0.25 was allowed and predicting no change gives 0.44. That supports a large change's direction, and not its size. The other quantities are unchecked. Measured with Gd alone, in other stacks: about −0.35 V from a cap of unknown dose, though +0.11 V without the gate's silicon overlayer (Caraveo-Frescas et al., Applied Physics Letters, 2012). Measured with Y alone, in other stacks: −0.14 V for 0.1 nm of its oxide, and −0.22 V for 0.7 nm (Zheng et al., IEEE Transactions on Electron Devices, 2022).", "limits": "There is no silicon channel, gate metal or fixed charge, and the layer was put at the interface by hand. The potentials have no explicit long-range electrostatics. PET-MAD's energies favour large dipoles more than r²SCAN's do, so it probably exaggerates differences between layers. The slab's free faces can set its gap. The melt's height is fixed by an assumed volume for each oxide, which the added thickness mostly repeats.", "note": "This is one small glass. Its step scatters from glass to glass by 0.6 to 1.2 V, depending on the layer, so only the mean of many is a prediction. A state's shares are of its weight inside VASP's PAW spheres, and another division would give other shares.", "zero_of_the_shifts": "The blank only adds HfO₂ to HfO₂, which should shift nothing, yet its vacuum step lies 0.26 ± 0.05 V from that of the stack with no layer, for an unknown cause. So the zero of these shifts is unsure by about that much, and those from the blank were mostly more negative than the measured ones.", "threshold_shift_of_all_cells_V": {"mean": -0.417, "standard_error": 0.066, "cells": 128, "mean_from_the_stack_with_no_layer": -0.152}, "r2SCAN": {"vacuum_step_hafnia_less_silica_eV": -0.807, "slab_gap_eV": 4.254, "highest_filled_state_shares": {"O": 0.93, "Si": 0.0, "Hf": 0.05, "Y": 0.01, "Gd": 0.01}, "lowest_empty_state_shares": {"O": 0.2, "Si": 0.01, "Hf": 0.56, "Y": 0.17, "Gd": 0.07}, "threshold_shift_V": -0.484, "largest_force_left_eV_per_angstrom": 0.086, "dopants": {"Gd": {"effective_coordination_number": 5.52, "oxygen_bond_angstrom": 2.348, "share_of_its_oxygens_on_Si": 0.15, "share_of_its_oxygens_on_Hf": 0.92}, "Y": {"effective_coordination_number": 5.36, "oxygen_bond_angstrom": 2.273, "share_of_its_oxygens_on_Si": 0.27, "share_of_its_oxygens_on_Hf": 0.81}}, "Si_O_Si_bridges": 44, "oxygens_on_one_Si": 8, "O_O_bonds": 0}, "structure_from_the_learned_potentials": {"cell_angstrom": [10.5, 10.5, 29.0], "elements": "O Si O Si O O O Si Si Si Si O O O O O O O Si O O O O O O O O Si Si O O O Si Si Si Si O O O O O Si O Si Si O O Si O O O Si Si Si O O Si O O O O O O O O O O Si Si O O Si O O O Hf Hf O O O O Hf Hf O O Hf O O O Hf Hf O Hf O O O O O O Hf Hf Hf O Hf Hf O O O O O O O O O Hf Hf Hf O O O O Hf Hf O O O Hf O O Hf O Hf Hf O Hf O O O O Hf O O O O O O O Y O O Y Y O Gd Y O Y O O O Gd Y O O", "tags": "00011100100010000111001100100010110000110000111000011111110011111011111012211122112222122111112111222211121111111112222122222211112121212212222211111111111111111111", "positions_angstrom": [[5.39, 8.342, 5.655], [2.246, 3.444, 5.739], [2.34, 6.485, 7.723], [2.612, 9.367, 10.979], [8.97, 5.408, 10.35], [7.992, 7.812, 14.526], [1.194, 2.421, 5.021], [0.856, 8.887, 6.237], [7.84, 4.377, 9.889], [4.861, 2.137, 6.353], [2.404, 6.354, 6.094], [0.125, 1.775, 7.346], [9.825, 9.613, 10.146], [1.341, 10.381, 5.8], [5.27, 7.155, 7.97], [6.27, 3.005, 6.365], [5.158, 4.375, 8.214], [3.615, 3.083, 10.126], [2.73, 1.818, 10.627], [6.02, 8.212, 12.841], [3.773, 2.955, 5.446], [7.704, 4.504, 8.249], [9.254, 9.049, 12.59], [4.648, 6.268, 11.72], [3.962, 6.274, 5.725], [1.108, 8.76, 7.835], [2.476, 8.247, 9.852], [6.443, 4.4, 7.218], [5.823, 9.786, 6.269], [7.312, 9.922, 5.68], [7.551, 0.246, 10.175], [1.628, 7.661, 5.499], [4.909, 7.851, 11.722], [7.241, 1.736, 10.686], [0.986, 2.712, 8.326], [5.941, 8.342, 8.826], [6.418, 5.698, 6.226], [5.719, 9.681, 7.897], [3.566, 8.705, 12.165], [1.264, 9.573, 11.901], [4.353, 1.982, 7.905], [0.433, 1.247, 5.843], [5.031, 0.62, 5.795], [8.786, 10.09, 6.232], [10.168, 10.044, 11.682], [5.248, 8.441, 10.271], [5.705, 7.016, 15.254], [1.553, 7.498, 8.736], [9.752, 8.802, 5.969], [9.444, 0.815, 5.381], [1.853, 4.984, 5.404], [5.643, 5.016, 12.122], [0.051, 5.09, 10.111], [6.61, 7.15, 13.927], [3.254, 0.265, 10.494], [2.521, 2.046, 12.222], [9.154, 8.93, 14.195], [5.982, 2.246, 9.823], [0.121, 3.906, 8.974], [8.699, 10.322, 7.848], [7.561, 8.331, 9.128], [6.488, 4.712, 10.754], [7.046, 1.648, 12.273], [0.566, 6.542, 9.559], [1.451, 1.836, 9.628], [2.088, 3.343, 7.338], [0.704, 4.548, 11.462], [8.428, 9.718, 9.306], [4.803, 3.006, 9.049], [8.35, 2.878, 10.324], [8.658, 10.386, 14.818], [5.295, 6.881, 6.369], [10.231, 9.106, 17.817], [7.794, 0.578, 23.975], [7.465, 9.328, 22.161], [5.586, 5.707, 19.644], [7.735, 1.614, 14.127], [8.99, 3.685, 19.853], [10.234, 0.583, 23.924], [4.937, 9.334, 21.965], [4.281, 4.126, 15.489], [5.82, 2.93, 16.45], [1.103, 4.078, 22.45], [2.542, 4.077, 23.977], [4.984, 7.583, 23.923], [8.939, 5.828, 23.55], [0.053, 6.118, 18.577], [7.793, 4.078, 23.979], [2.216, 2.328, 22.162], [0.206, 2.392, 19.74], [5.676, 9.442, 19.417], [8.948, 7.794, 20.173], [8.886, 4.062, 16.033], [6.116, 2.443, 18.377], [2.543, 0.577, 23.976], [4.794, 3.8, 12.725], [10.028, 1.039, 12.227], [2.01, 2.529, 18.864], [7.466, 2.329, 22.163], [3.688, 5.827, 23.551], [3.689, 9.326, 23.55], [6.353, 4.08, 22.451], [10.216, 3.131, 17.183], [9.228, 5.817, 19.951], [7.498, 2.34, 19.788], [2.215, 9.328, 22.162], [0.774, 0.496, 20.329], [5.789, 7.606, 20.305], [6.358, 3.964, 20.422], [0.922, 4.219, 20.425], [5.064, 6.371, 17.767], [5.758, 1.959, 14.648], [3.927, 2.116, 17.032], [2.478, 8.803, 16.451], [3.758, 2.507, 13.941], [1.102, 0.578, 22.451], [8.939, 2.329, 23.552], [10.234, 4.083, 23.92], [10.188, 2.335, 21.966], [6.733, 8.97, 17.895], [7.794, 7.578, 23.976], [1.103, 7.578, 22.448], [8.939, 9.328, 23.551], [2.543, 7.577, 23.974], [10.187, 9.337, 21.964], [10.187, 5.837, 21.965], [3.944, 6.036, 16.006], [9.06, 1.222, 19.001], [6.435, 0.607, 20.321], [10.405, 9.061, 19.834], [2.216, 5.827, 22.162], [3.038, 0.176, 16.831], [6.353, 7.578, 22.45], [4.063, 10.375, 18.672], [6.352, 0.578, 22.45], [6.977, 4.582, 16.411], [7.466, 5.827, 22.164], [10.234, 7.583, 23.921], [3.912, 4.549, 19.505], [3.688, 2.327, 23.552], [4.938, 2.334, 21.968], [4.983, 4.082, 23.923], [4.984, 0.58, 23.922], [4.937, 5.837, 21.966], [3.347, 0.458, 14.775], [1.302, 7.733, 20.297], [2.283, 5.596, 17.163], [2.332, 8.907, 14.241], [1.937, 3.12, 14.523], [0.099, 8.562, 14.814], [0.605, 7.265, 16.705], [2.07, 5.749, 19.492], [7.501, 5.845, 18.893], [4.082, 2.333, 19.511], [0.481, 2.949, 12.826], [1.258, 0.959, 16.735], [9.62, 0.631, 16.962], [2.824, 6.887, 14.655], [9.085, 3.163, 14.167], [9.351, 5.984, 16.123], [7.188, 6.974, 17.037], [1.923, 3.261, 16.767], [7.815, 2.087, 16.177], [6.715, 5.696, 13.2]]}, "structure_after_r2SCAN": {"cell_angstrom": [10.5, 10.5, 29.0], "elements": "O Si O Si O O O Si Si Si Si O O O O O O O Si O O O O O O O O Si Si O O O Si Si Si Si O O O O O Si O Si Si O O Si O O O Si Si Si O O Si O O O O O O O O O O Si Si O O Si O O O Hf Hf O O O O Hf Hf O O Hf O O O Hf Hf O Hf O O O O O O Hf Hf Hf O Hf Hf O O O O O O O O O Hf Hf Hf O O O O Hf Hf O O O Hf O O Hf O Hf Hf O Hf O O O O Hf O O O O O O O Y O O Y Y O Gd Y O Y O O O Gd Y O O", "tags": "00011100100010000111001100100010110000110000111000011111110011111011111012211122112222122111112111222211121111111112222122222211112121212212222211111111111111111111", "positions_angstrom": [[5.39, 8.342, 5.655], [2.246, 3.444, 5.739], [2.34, 6.485, 7.723], [2.621, 9.378, 10.955], [8.967, 5.409, 10.348], [7.974, 7.852, 14.486], [1.194, 2.421, 5.021], [0.856, 8.887, 6.237], [7.836, 4.38, 9.891], [4.861, 2.137, 6.353], [2.404, 6.354, 6.094], [0.125, 1.775, 7.346], [9.838, 9.6, 10.105], [1.341, 10.381, 5.8], [5.27, 7.155, 7.97], [6.27, 3.005, 6.365], [5.158, 4.375, 8.214], [3.603, 3.097, 10.106], [2.728, 1.829, 10.619], [6.045, 8.241, 12.777], [3.773, 2.955, 5.446], [7.704, 4.504, 8.249], [9.229, 9.094, 12.538], [4.639, 6.287, 11.699], [3.962, 6.274, 5.725], [1.108, 8.76, 7.835], [2.488, 8.245, 9.839], [6.443, 4.4, 7.218], [5.823, 9.786, 6.269], [7.312, 9.922, 5.68], [7.556, 0.243, 10.162], [1.628, 7.661, 5.499], [4.902, 7.869, 11.7], [7.236, 1.729, 10.676], [0.986, 2.712, 8.326], [5.941, 8.342, 8.826], [6.418, 5.698, 6.226], [5.719, 9.681, 7.897], [3.568, 8.725, 12.144], [1.264, 9.57, 11.861], [4.353, 1.982, 7.905], [0.433, 1.247, 5.843], [5.031, 0.62, 5.795], [8.786, 10.09, 6.232], [10.179, 10.057, 11.633], [5.23, 8.461, 10.25], [5.656, 7.076, 15.168], [1.553, 7.498, 8.736], [9.752, 8.802, 5.969], [9.444, 0.815, 5.381], [1.853, 4.984, 5.404], [5.625, 5.025, 12.099], [0.05, 5.102, 10.102], [6.603, 7.177, 13.872], [3.261, 0.278, 10.477], [2.515, 2.062, 12.208], [9.113, 8.991, 14.141], [5.971, 2.235, 9.82], [0.121, 3.906, 8.974], [8.699, 10.322, 7.848], [7.56, 8.322, 9.119], [6.475, 4.715, 10.734], [7.038, 1.636, 12.261], [0.544, 6.552, 9.533], [1.453, 1.834, 9.618], [2.088, 3.343, 7.338], [0.72, 4.582, 11.451], [8.428, 9.708, 9.299], [4.802, 3.008, 9.05], [8.339, 2.878, 10.32], [8.583, 10.438, 14.751], [5.295, 6.881, 6.369], [10.121, 9.18, 17.705], [7.71, 0.691, 23.829], [7.382, 9.441, 22.015], [5.516, 5.822, 19.529], [7.654, 1.668, 14.123], [8.9, 3.797, 19.74], [10.151, 0.696, 23.778], [4.854, 9.447, 21.819], [4.242, 4.244, 15.434], [5.757, 3.034, 16.372], [1.02, 4.191, 22.304], [2.459, 4.19, 23.831], [4.901, 7.696, 23.777], [8.856, 5.941, 23.404], [-0.038, 6.218, 18.475], [7.71, 4.191, 23.833], [2.133, 2.441, 22.016], [0.116, 2.504, 19.584], [5.591, 9.556, 19.318], [8.873, 7.885, 20.065], [8.838, 4.113, 15.979], [6.039, 2.568, 18.276], [2.46, 0.69, 23.83], [4.782, 3.807, 12.695], [10.073, 1.064, 12.138], [1.952, 2.606, 18.766], [7.382, 2.442, 22.017], [3.605, 5.94, 23.405], [3.606, 9.439, 23.404], [6.27, 4.192, 22.306], [10.157, 3.195, 17.175], [9.144, 5.917, 19.849], [7.42, 2.449, 19.681], [2.132, 9.441, 22.016], [0.67, 0.607, 20.188], [5.731, 7.718, 20.179], [6.264, 4.067, 20.292], [0.845, 4.312, 20.289], [5.009, 6.512, 17.673], [5.7, 2.025, 14.604], [3.862, 2.19, 16.86], [2.455, 8.884, 16.38], [3.705, 2.536, 13.921], [1.019, 0.691, 22.305], [8.856, 2.442, 23.406], [10.151, 4.196, 23.774], [10.105, 2.448, 21.82], [6.67, 9.131, 17.803], [7.711, 7.691, 23.83], [1.02, 7.691, 22.302], [8.856, 9.441, 23.405], [2.46, 7.69, 23.828], [10.104, 9.45, 21.819], [10.104, 5.95, 21.819], [3.896, 6.133, 15.938], [8.954, 1.319, 18.907], [6.329, 0.729, 20.196], [10.301, 9.172, 19.717], [2.132, 5.94, 22.016], [2.973, 0.274, 16.74], [6.27, 7.691, 22.304], [3.998, 10.481, 18.561], [6.269, 0.69, 22.304], [6.95, 4.666, 16.32], [7.383, 5.94, 22.018], [10.151, 7.696, 23.775], [3.841, 4.678, 19.369], [3.605, 2.44, 23.406], [4.855, 2.447, 21.822], [4.9, 4.195, 23.777], [4.901, 0.693, 23.776], [4.854, 5.95, 21.821], [3.298, 0.516, 14.688], [1.209, 7.856, 20.169], [2.223, 5.701, 17.07], [2.289, 8.969, 14.178], [1.896, 3.173, 14.478], [0.06, 8.649, 14.758], [0.56, 7.332, 16.613], [1.991, 5.86, 19.392], [7.425, 5.945, 18.803], [4.028, 2.444, 19.478], [0.451, 2.978, 12.802], [1.188, 1.033, 16.627], [9.551, 0.695, 16.882], [2.773, 6.955, 14.58], [9.048, 3.168, 14.133], [9.367, 5.994, 15.996], [7.159, 7.121, 16.963], [1.874, 3.366, 16.704], [7.747, 2.16, 16.137], [6.714, 5.715, 13.161]]}, "run_times": ["melt and quench of 2 cells with the learned potential PET-MAD, 64 runs (164 atoms): 2,762 to 4,802 s each on 4 vCPUs (AMD EPYC, Intel Xeon).", "r²SCAN relaxation in VASP, 128 runs (164 atoms): 996 to 7,577 s each on 16 vCPUs (AMD EPYC, Intel Xeon).", "HSE06 single point in VASP, 4 runs (164 atoms): 1,537 to 2,194 s each on 16 vCPUs (AMD EPYC, Intel Xeon)."]}